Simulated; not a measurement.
{"formula": "Ag3AsO4", "space_group": "P-43n", "property": "point defect", "of": {"defect": "O vacancy"}, "method": {"name": "r²SCAN supercell at one k-point, searched from several starting structures in PBEsol, corrected for its size, and set against HSE06's band edges", "program": "VASP 6.6.1, with our DFT code for the band edges and the permittivity, and pydefect 0.10.1 for the correction", "known_error": "Seven anion vacancies' levels were 0.6 eV from measured ones on average; formation energies were 0.5 eV off for Schottky and Frenkel pairs, nearly all in halides, and a like calculation of neutral oxygen vacancies was 0.8 eV off; those tests had no host whose gap r²SCAN closes."}, "notes": ["The remaining notes are on the crystal's structure and ground state.", "A real form can lie above another if it is made at high pressure or temperature. DFT can also misrank two forms, as r²SCAN puts rutile above anatase, and hcp Co above bcc.", "r²SCAN puts Cu's and Ag's filled d levels too high, so such a compound's gap is typically 0.8 to 1.5 eV too narrow, and can close."], "caution": "Some of these results are doubtful; see the notes after them.", "values": {"stable_charges": null, "transition_levels": null, "formation_energy_with_fermi_level_at_valence_band_top_eV": null, "formation_energy_with_fermi_level_in_mid_gap_eV": null}, "structure": {"cell": {"a": 6.139}, "sites": [["Ag", "6c", 0.25, 0.5, 0], ["As", "2a", 0, 0, 0], ["O", "8e", 0.1601, 0.1601, 0.1601]], "relaxed_in": "r²SCAN", "starting_structure": "a calculated one from the Materials Project"}, "ground_state": {"method": "r²SCAN", "program": "our DFT code", "energy_above_hull_meV_per_atom": 9, "magnetic_order": "none"}, "notes_on_the_results": {"notes": ["Charges from +2 to 0 were calculated, in a supercell of 64 atoms whose images lie 10.6 Å apart. There, at one mean-value k-point, away from Γ, VASP relaxed four defect structures with PBEsol, and then, with r²SCAN, the best at each charge that the defect held. A relaxation stops, often at its first step in the second functional, once it is predicted to gain under 4 meV more in the first or 8 meV in the second, and that gain is counted. One that runs out of steps may have up to 50 meV left. The size correction (after Kumagai and Oba) uses a static permittivity taken as 35. In our DFT code's perturbation theory with r²SCAN a polar vibration is imaginary, at 31i cm⁻¹, perhaps only for want of k-points, and that vibration is taken as real and very soft. That functional gives this crystal a direct gap of only 0.22 eV, so the permittivity is a rough one, from a coarse k-mesh that avoids the points of high symmetry.", "The band edges are HSE06's, by our DFT code, 1.2 eV apart. Aligned by the mean electrostatic potential, HSE06's valence-band top lies 0.84 eV below r²SCAN's, and its conduction-band bottom 0.36 eV above r²SCAN's, whose gap is 0.04 eV with the supercell's settings. Since its bands meet or nearly do, r²SCAN's edges needn't be the same states as HSE06's, so whatever rests on them is rough. Unless it is said below, a deep level stays put while those edges move, so its depth changes by that edge's shift.", "The defect's levels aren't settled, since the perfect crystal itself gains by the distortion that the defect sets off.", "What follows is what came out all the same, and none of it is settled. Started from the distortion around one of the defect's states, the perfect supercell falls by 0.62 eV in PBEsol, and each state's energy may hold a gain of that kind. The states that are counted give no level in the gap.", "At a charge of 0, its nearest As (at first 1.70 Å away) moves about 0.35 Å inwards.", "Formation energy, not settled: 0.51 eV with the Fermi level in mid-gap (0.51 eV at the valence-band top and 0.51 eV at the conduction-band bottom), with a chemical potential, counted from the element at 0 K, of −1.05 eV for O, in equilibrium with elemental Ag and solid AgAsO₃ from the Materials Project. By these energies the crystal can't form from O₂ at 1000 K and 1 bar (−1.10 eV for O), so the growth that needs the least of that gas is taken, whether or not it is the best.", "No run was made at a negative charge, since the search stops where PBEsol shows no level of the defect's own for more electrons, so such a state isn't ruled out.", "The remaining notes are on the crystal's structure and ground state.", "The crystal lies 9 meV per atom above another structure of this formula, one built by analogy with a form of Ag₃VO₄, in space group C2/c."]}, "run_times": {"this_property": ["Our DFT code, r²SCAN single point (16 atoms, 54 k-points): 8 s on 4 vCPUs (AMD EPYC).", "Our DFT code, HSE06 single point with band energies (16 atoms, 54 k-points, bands at 2 k-points): 55 s on 16 vCPUs (AMD EPYC).", "Our DFT code, r²SCAN single point with band energies (16 atoms, 5×5×5 k-mesh, bands at 4 k-points): 13 s on 4 vCPUs (AMD EPYC).", "Our DFT code, r²SCAN DFPT permittivity and Born charges with their ground state (16 atoms, 32 k-points): 7.5 min on 4 vCPUs (AMD EPYC).", "Our DFT code, r²SCAN DFPT Γ-point phonons with their ground state (16 atoms, 32 k-points): 7.9 min on 16 vCPUs (AMD EPYC).", "pydefect, finite-size charge corrections, 3 runs: 2 s each on 4 vCPUs (AMD EPYC), summing to 6 s.", "Its runs, timed or not, include those on the perfect crystal, and any on an element, but not those behind its hull of competing phases."]}}